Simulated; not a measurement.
{"series": "O as an interstitial at the interfaces of IrAl (CsCl type)", "what_changes": "the other material or the faces that meet", "about": "These values are gathered from the members' own records, and the series may have further members that aren't given here. A pair of members is compared in the methods that have both. The methods disagree on it if two put it in opposite orders, each by more than any stated margin, and it's otherwise too close to tell if one is within that margin. Signs are counted likewise. A percentage is null where the mean size is within the margin. Agreement between methods doesn't show that they're right.", "quantities": [{"quantity": "segregation energy, in eV: the guest's lowest form at the interface less its lowest in the bulk, so negative where it's bound", "methods_and_checks": ["r²SCAN relaxations, from a learned potential's search, with the other methods as single points on those structures, scaled to their own lattices. They're at 0 K, with one guest in a small periodic cell. A guest is kept to its named sort of site, in the bulk too, though it may prefer another. In our tests on 6 cases at interfaces, twice the area moved the lowest segregation energy by 0.04 eV on average (8% of the mean size, and at most 0.11 eV), and the change in the work of separation by 0.07 eV on average (8% of the mean size, and at most 0.18 eV). Harder searches on other potentials found a form over 0.05 eV lower, in the bulk or at the interface, in none of 20 random cases, and on the faces in 4 of 20. None of those tests had a compound wire or SiO2. An added guest in a conducting compound has many forms. The perfect crystal's energy, from which a segregation energy counts, is corrected to a cell of 432 sites, by r²SCAN's change there, in every method. Too few measurements could be compared to pass or fail our segregation energies at interfaces. Against the only one, a loosely measured enthalpy at Al's interface with Al₂O₃, r²SCAN bound the guest too weakly, by 57% of the measured size."], "members": [{"member": "coincidence interface of IrAl(110) with Ta-terminated WC-type TaN(0001)", "r²SCAN": -3.61, "PBEsol": -3.33, "RPBE": -3.15}, {"member": "metastable form of the coincidence interface of IrAl(110) with O-terminated α-quartz SiO2(0001)", "note": "The clean interface is only metastable. In r²SCAN, at the interface, the cell without the guest is magnetic, which may be an artefact.", "r²SCAN": -3.78, "PBEsol": -3.47, "RPBE": -3.29}, {"member": "coincidence interface of IrAl(110) with O-terminated α-quartz SiO2(0001)", "note": "A form that counts at the interface moves three or more of the host's atoms by over 0.6 Å in this narrow cell, so its energy may depend on the coverage. In r²SCAN, at the interface, the cell without the guest is magnetic, which may be an artefact.", "r²SCAN": -4.02, "PBEsol": -3.61, "RPBE": -3.54}], "agreement": {"margin": 0.05, "all methods": {"on_each_member's_sign": {"agree": 3, "disagree": 0}, "on_each_pair's_order": {"agree": 3, "disagree": 0}}, "PBEsol against r²SCAN": {"on_each_member's_sign": {"agree": 3, "disagree": 0}, "on_each_pair's_order": {"agree": 3, "disagree": 0}, "mean_difference": 0.333, "mean_absolute_difference_as_percent_of_the_mean_size": 8.8, "mean_absolute_difference_in_changes_between_members_as_percent_of_their_mean_size": 31.7}, "RPBE against r²SCAN": {"on_each_member's_sign": {"agree": 3, "disagree": 0}, "on_each_pair's_order": {"agree": 3, "disagree": 0}, "mean_difference": 0.477, "mean_absolute_difference_as_percent_of_the_mean_size": 12.5, "mean_absolute_difference_in_changes_between_members_as_percent_of_their_mean_size": 7.3}}}, {"quantity": "change in the ideal work of separation, in eV for each guest, when the interface is parted into two free faces, with the guest on the face of the wire", "methods_and_checks": ["r²SCAN relaxations, from a learned potential's search, with the other methods as single points on those structures, scaled to their own lattices. They're at 0 K, with one guest in a small periodic cell. A guest is kept to its named sort of site, in the bulk too, though it may prefer another. In our tests on 6 cases at interfaces, twice the area moved the lowest segregation energy by 0.04 eV on average (8% of the mean size, and at most 0.11 eV), and the change in the work of separation by 0.07 eV on average (8% of the mean size, and at most 0.18 eV). Harder searches on other potentials found a form over 0.05 eV lower, in the bulk or at the interface, in none of 20 random cases, and on the faces in 4 of 20. None of those tests had a compound wire or SiO2. An added guest in a conducting compound has many forms. This sort missed its lab check, of the sign of a guest's effect on adhesion. With the guest in the lowest form that counted on either face, r²SCAN (in some cases r²SCAN+rVV10) had the right sign in 12 of 13 cases where it lowers a measured adhesion, and in 6 of 11 where it raises one (3 of 11 before we found values on oxides' faces unsound, and stopped counting them). With the guest kept on the wire's face those were 9 of 13 and 9 of 11. Most of the measurements are loose, and a bare face can be far more reactive than a real one."], "members": [{"member": "coincidence interface of IrAl(110) with Ta-terminated WC-type TaN(0001)", "note": "In r²SCAN, on the faces, the cell without the guest is magnetic, which may be an artefact. The clean IrAl parts more easily within itself, so this isn't where the joint would break, and its own atoms may also gain by staying on the other face.", "r²SCAN": -0.06, "PBEsol": -0.1, "RPBE": -0.25}, {"member": "metastable form of the coincidence interface of IrAl(110) with O-terminated α-quartz SiO2(0001)", "note": "The clean interface is only metastable. In r²SCAN, at the interface, the cell without the guest is magnetic, which may be an artefact. In r²SCAN, on the faces, the cell without the guest is magnetic, which may be an artefact. The clean IrAl parts more easily within itself, so this isn't where the joint would break, and its own atoms may also gain by staying on the other face. So its faces are metastable, and the value of a guest that disturbs them is unsure by up to about 3.0 eV. The bare oxygen-rich face is far more reactive than a real one, and the lowest way of pairing its oxygens wasn't searched for.", "r²SCAN": -2.33, "PBEsol": -2.13, "RPBE": -2.42}, {"member": "coincidence interface of IrAl(110) with O-terminated α-quartz SiO2(0001)", "note": "A form that counts at the interface moves three or more of the host's atoms by over 0.6 Å in this narrow cell, so its energy may depend on the coverage. In r²SCAN, at the interface, the cell without the guest is magnetic, which may be an artefact. The clean IrAl parts more easily within itself, so this isn't where the joint would break, and its own atoms may also gain by staying on the other face. So its faces are metastable, and the value of a guest that disturbs them is unsure by up to about 1.8 eV. The bare oxygen-rich face is far more reactive than a real one, and the lowest way of pairing its oxygens wasn't searched for.", "r²SCAN": -1.84, "PBEsol": -1.88, "RPBE": -1.95}], "agreement": {"margin": 0.05, "all methods": {"on_each_member's_sign": {"agree": 3, "disagree": 0}, "on_each_pair's_order": {"agree": 3, "disagree": 0}}, "PBEsol against r²SCAN": {"on_each_member's_sign": {"agree": 3, "disagree": 0}, "on_each_pair's_order": {"agree": 3, "disagree": 0}, "mean_difference": 0.04, "mean_absolute_difference_as_percent_of_the_mean_size": 6.6, "mean_absolute_difference_in_changes_between_members_as_percent_of_their_mean_size": 10.6}, "RPBE against r²SCAN": {"on_each_member's_sign": {"agree": 3, "disagree": 0}, "on_each_pair's_order": {"agree": 3, "disagree": 0}, "mean_difference": -0.13, "mean_absolute_difference_as_percent_of_the_mean_size": 9.2, "mean_absolute_difference_in_changes_between_members_as_percent_of_their_mean_size": 4.4}}}]}